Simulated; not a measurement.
{"formula": "RhPd7Cu4", "space_group": "P-1", "property": "orbital make-up of the electronic states", "method": {"name": "r²SCAN, with Löwdin's projections of the states", "program": "our DFT code", "known_error": "In our tests on 61 crystals, our DFT code and VASP agreed within 0.05 eV on a centre and 1 point on a share nine times in ten, but another choice of orbitals often changes a share by 10 to 60% of itself, and typically moves a centre by 0.1 eV, or by 0.3 for an early metal's d and 0.7 for a metal's p."}, "notes": ["Our DFT code projects the states on free atoms' orbitals, made orthogonal by Löwdin's method, and our own script averages over energy, so counts and shares are approximate.", "A shell's centre is the mean energy of the middle 80% of its filled states, over all its element's atoms, and its marks are the means around their 10% and 90% points. Its count includes its share of the bonds, so a formally empty shell has one too.", "Energies are from the Fermi level, and states are counted down to −12 eV. A shell may have gaps between its marks, so its centre is a mean and needn't be a level. Weight in a distant band can pull a mark far out, and the centre too.", "Densities of states are of both spins, and are converged to about 5%, except beside narrow peaks and in dips. Those at the Fermi level are averaged over about 0.1 eV, so beside a steep edge they take in its tail.", "The rest of the states lies in shells that aren't named, such as most elements' outer s, or in no orbital, as between the atoms. Most metals' empty p shells aren't projected on, so their neighbours' counts and shares take in part of that weight.", "The remaining notes are on the crystal's structure and ground state.", "r²SCAN can give a metal moments that are too large, or that the real one lacks, and can choose the wrong order."], "caution": "The crystal's structure or ground state is in some doubt; see the notes after the results.", "values": {"filled_shells": {"Rh 4d": {"electrons_per_atom": 8.2, "centre_eV": -2.33, "lower_mark_eV": -4.8, "upper_mark_eV": -0.3}, "Pd 4d": {"electrons_per_atom": 9.3, "centre_eV": -2.71, "lower_mark_eV": -4.8, "upper_mark_eV": -0.6}, "Cu 3d": {"electrons_per_atom": 9.8, "centre_eV": -2.13, "lower_mark_eV": -3.8, "upper_mark_eV": -0.9}}, "states_at_the_fermi_level_per_eV_per_atom": 0.92, "mean_states_per_eV_per_atom_in_ranges_from_the_fermi_level": {"−1.5 to 0 eV": 1.81, "−0.3 to 0 eV": 1.26, "0 to 0.3 eV": 0.72, "0 to 1.5 eV": 0.39}, "shares_at_the_fermi_level_percent": {"Pd 4d": 57, "Rh 4d": 21, "Cu 3d": 11, "the rest": 11}, "states_at_the_fermi_level_per_eV_per_atom_of_its_element": {"Rh 4d": 2.34, "Pd 4d": 0.9, "Cu 3d": 0.32}}, "structure": {"cell": {"a": 4.698, "b": 5.357, "c": 7.085, "alpha": 78.8, "beta": 71.67, "gamma": 89.78}, "sites": [["Rh", "1a", 0, 0, 0], ["Pd", "1c", 0, 0.5, 0], ["Pd", "2i", 0.1695, 0.9171, 0.3399], ["Pd", "2i", 0.3284, 0.3354, 0.6596], ["Pd", "2i", 0.4982, 0.7503, 0.9978], ["Cu", "2i", 0.1662, 0.4161, 0.3343], ["Cu", "2i", 0.3335, 0.8325, 0.6666]], "relaxed_in": "r²SCAN", "starting_structure": "a calculated one from the Alexandria database"}, "ground_state": {"method": "r²SCAN", "program": "our DFT code", "energy_above_hull_meV_per_atom": 55, "magnetic_order": "ferromagnetic"}, "notes_on_the_results": {"notes": ["Within 1.5 eV of the Fermi level the density of states, per eV and atom and averaged over about 0.1 eV, is highest (2.35) at the lower end of that range. Within 1.5 eV of the Fermi level it is lowest (0.28) at +0.80 eV.", "The remaining notes are on the crystal's structure and ground state.", "The ground state leaves out spin–orbit coupling, which is strong on Rh, and can change or remove the moments, and with them the order and any gap."]}, "run_times": {"this_property": ["Our DFT code, r²SCAN single point with density of states, 2 runs (12 atoms, 1,950-point k-mesh for the density of states, spin-polarised): 8.4 min (336 k-points) and 19 min (960 k-points) on 16 vCPUs (Intel Xeon)."]}}